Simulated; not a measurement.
{"formula": "YCoSn", "space_group": "Pnma", "property": "phonon-limited electrical resistivity", "method": {"name": "An attempt at harmonic phonons and their coupling to each spin's electrons by linear response in PBEsol, without spin–orbit coupling, and then at the Boltzmann equation with the spins held as they came out, whose result our own script scales to the converged plasma energies", "program": "dft"}, "notes": ["Magnons and disorder of the spins are left out. They add to the resistivity and mix the two spins' currents, the more so the nearer the ordering temperature is, which isn't calculated here.", "These numbers are for spins that are held in order, which can itself make directions differ. If the real crystal orders only below 300 K, or not at all, then at 300 K its current isn't polarised, and any disordered moments may scatter more than the phonons do.", "It's in PBEsol since we don't run r²SCAN's linear response on magnets.", "The remaining notes are on the crystal's structure and ground state.", "r²SCAN puts the magnetic metals Cr, Fe and Co too low in energy beside many of their compounds, so one that has been made can seem unstable, most of all where that element is among its competing phases.", "A non-collinear magnetic order, of which none was calculated, may be lower.", "r²SCAN can give a metal moments that are too large, or that the real one lacks, and can choose the wrong order."], "caution": "Some of these results are doubtful; see the notes after them.", "values": {"resistivity_300K_microohm_cm": null}, "structure": {"cell": {"a": 7.365, "b": 4.586, "c": 7.486}, "sites": [["Y", "4c", 0.0227, 0.25, 0.2116], ["Co", "4c", 0.3421, 0.25, 0.9329], ["Sn", "4c", 0.2082, 0.25, 0.602]], "relaxed_in": "r²SCAN", "starting_structure": "a calculated one from the Materials Project"}, "ground_state": {"method": "r²SCAN", "program": "dft", "energy_above_hull_meV_per_atom": 66, "magnetic_order": "antiferromagnetic"}, "notes_on_the_results": {"notes": ["No value is given. PBEsol loses or turns 71% of its moments, so the response would be of another state than the ground state's. Either state may be the real one.", "The run's numbers follow all the same. They may be far off.", "The DFT code relaxed the crystal again in PBEsol, starting from the ground state's magnetic order, where its volume is 7.3% smaller and its cell's proportions change by 2%. The moments within its atoms' spheres are 71% below the ground state's. Linear response gave its harmonic phonons and their coupling to each spin's electrons, on a mesh that stands for a supercell 12 Å wide.", "With the spins held as they came out, the Boltzmann equation gives a perfect crystal 101 μΩ cm from phonons at 300 K, as the inverse of its mean conductivity. It is 143 along a, 95.0 along b and 81.5 along c. The mean free path, weighted by the current, is 3.07 nm.", "Carriers, in PBEsol: those of each spin have a plasma energy of 1.59 eV and 0.42 states per eV per atom, with λ = 0.49 and λ_tr = 0.48. λ_tr counts each collision by how much it turns the current.", "By Ziman's formula, each spin's conductivity goes as its plasma energy squared over λ_tr. If only phonons scatter, and no collision flips a spin, the current's spin polarisation is then 0% in size in the mean over directions, and up to 6% along the best one. It has no sign, since neither spin is clearly the majority.", "By Drude's formula, the resistivity is scaled from the plasma energies on the Fermi surface's mesh to the converged ones. On half as many points along each axis of that mesh, it differs by up to 4%. For any spin that carries much of the current, the full mesh's density of states is within 3% of the converged one. The phonons' own mesh wasn't refined. At q = (0, 0, 0.5), q = (0, 0.5, 0.5), q = (0.5, 0, 0.5) and q = (0.5, 0.5, 0.5) in the reciprocal axes of the cell that is given, where a distortion would double the primitive cell, the phonons are merely interpolated, so an instability there could be missed."], "on_the_method": {"known_error": "It leaves out magnons and disorder of the spins, and in our tests it gave 0.24 to 0.79 times the measured resistivities of seven magnets that are ordered at 300 K, and Fe's current a polarisation of 21%, against 77% measured in a film (arXiv:2412.20531). Those runs had passed the checks that this one failed."}}, "run_times": {"this_property": ["PBEsol single point, 2 runs (12 atoms, spin-polarised): 7 s (45 k-points) and 94 s (400 k-points) on 4 vCPUs (Intel Xeon 6975P-C).", "PBEsol relaxation (12 atoms, 160 k-points, spin-polarised, 8 steps): 2.3 min on 4 vCPUs (Intel Xeon 6975P-C).", "PBEsol DFPT electron–phonon coupling with its ground state and Boltzmann resistivity (12 atoms, 216 k-points, 8-point q-mesh, 4,096-point fine k- and q-mesh, spin-polarised): 88 min on 60 vCPUs (Intel Xeon).", "Together these used 88 vCPU-hours."]}}